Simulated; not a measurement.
{"property": "XPS core-level shifts at a defect", "host": "zinc-blende InP", "formula": "InP", "space_group": "F-43m", "defect": "O on a site of P next to Si on a site of In", "symbol": "O_P–Si_In(0)", "charge": 0, "series": ["Core-level shifts of Si in zinc-blende InP", "Core-level shifts of O in zinc-blende InP", "Core-level shifts of the host's atoms around a guest on a site of P next to Si on a site of In in zinc-blende InP"], "method": "Every value is calculated by DFT, and not measured, in the plane-wave PAW program VASP 6.6.1. The cell has 216 sites, on a lattice from r²SCAN in our DFT code, with one mean-value k-point, a cutoff of 410 eV and the PAW files In, O, P_GW and Si_GW. The start is the lowest state of this charge in an earlier search of many sites, shapes and spins, in r²SCAN and HSE06. Its relaxation is in the meta-GGA r²SCAN, as a closed shell. That state's bonds, charges and core levels are used to choose at most three atoms, within 5.5 Å of the defect. On that structure, r²SCAN, the screened hybrid HSE06 and the GGA PBEsol give each one's binding energy as the difference of two total energies (ΔSCF), without and with a whole core hole. Its electron leaves the cell, the valence electrons relax, and the atoms and the other core electrons are held. The hole has no spin, and there is no spin–orbit coupling. Such an energy holds a constant of the PAW file, so only its shift is given, from a reference in the same supercell. Our own code aligns each cell with the perfect one by its far atoms' core levels, and takes out the potential of a charged defect's images, as Kumagai and Oba's point charges (Phys. Rev. B 89, 195205) in the crystal's calculated static permittivity. Bader charges are from critic2, with the smooth valence density summed in the whole density's basins, so they can differ from all-electron ones. The warm-ups start from neutral atoms' density, which in a charged cell draws a harmless warning from VASP's mixer (BRMIX).", "definitions": "A positive shift is to a higher binding energy. It's that between two peaks of one sample, with one Fermi level, in the limit of few defects. A defect that moves the Fermi level also moves all the peaks together, which isn't counted. A charged defect's own potential is counted, with no screening by free carriers or by a nearby defect of the other sign. The initial-state part is from the Kohn–Sham core level in the ground state, and the screening part is the rest, which is negative where the electrons screen the hole better than at the reference. The final state is the one that an SCF with a closed shell reached, and there are no satellites, widths or intensities. Few atoms lie beside a dilute defect, so a shift doesn't show that its peak could be seen. A small v is a vacancy.", "lab_check": "This method missed its lab check, whose mark was a mean miss of 25%. On 36 shifts of a host's atom with one or two known bonds changed, r²SCAN's mean miss was 0.63 eV, or 56% of the measured shifts' mean size (59% in HSE06 and 52% in PBEsol). Of the 34 that were measured at 0.3 eV or more, it gave 33 the right sign and 1 almost no shift, but it gave the smaller shift of Si–H in silicon the wrong sign. All are lines of O, C, Si, Ge or As, so no metal's line was checked, and none was measured at a lone defect in a bulk crystal. They are of the same bond at a surface, at an interface or in a film, where its strain, screening and charge differ. Our shift was too large in 13 of the 14 where our defect was charged (mostly O–H), and too small in 15 of the 22 where it was neutral. On 6 shifts between two forms of a guest, mostly in heavily doped or implanted samples, r²SCAN's mean miss was 2.55 eV (89%), with every sign right. Most of that miss is from two shifts in SiO₂ between forms of opposite charge, which it made about 2.5 times too large.", "known_error": "In our tests in r²SCAN, a cell about twice as large moved 35 shifts at 16 charged defects by a mean 0.02 eV (1.5% of their mean size) and at most 0.08, and 12 shifts at 6 neutral ones by a mean 0.04 eV (6%) and at most 0.15, at a deep defect in silicon. A cutoff of 600 eV with harder PAW files for the light elements moved 20 shifts by a mean 0.01 eV (0.7%). Like atoms' core levels in the perfect cells differ by up to 0.04 eV, and mostly by under 0.01, so a shift of under 0.1 eV means little. Searching 61 defects again, with three times the random moves, found a lower state at 7 of their 183 stable charges (4%).", "notes": ["With one k-point, atoms that should be alike beside a deep defect in silicon can differ in their places and shifts, and the most shifted of them is the one given. This host's narrow gap probably gives it the same error.", "In our tests on a few gas molecules, the frozen core of this PAW file for Si made Si 2p shifts about 10% larger than all-electron ΔSCF's in PySCF with bonds to F or Cl, and about 20% with bonds to O.", "In our tests on a few gas molecules, the frozen core of this PAW file for P made P 2p shifts about 8% larger than all-electron ΔSCF's in PySCF."], "lines": [{"line": "Si 2p", "atom": "Si1", "which": "the defect's own Si", "neighbours_in_r²SCAN": "1 O at 1.62 Å and 3 P at 2.28 to 2.37 Å", "Bader_charge_in_r²SCAN_e": 2.3, "against": "the line of Si_In(+1) in the same crystal", "shift_eV": {"r²SCAN": -0.24, "HSE06": -0.26, "PBEsol": -0.27}, "agreement_between_methods": "The three methods agree on the sign. They span 0.03 eV, or 12% of their mean size.", "parts_in_r²SCAN_eV": {"initial_state": -0.53, "screening": 0.29}, "alignment_and_images_included_in_r²SCAN_eV": -0.21, "reference_sites_in_r²SCAN": [{"neighbours": "4 P at 2.30 Å"}]}, {"line": "O 1s", "atom": "O2", "which": "the defect's own O", "neighbours_in_r²SCAN": "1 Si at 1.62 Å and 1 In at 2.25 Å", "Bader_charge_in_r²SCAN_e": -1.48, "against": "the line of O_P(+1) in the same crystal", "shift_eV": {"r²SCAN": -0.5, "HSE06": -0.58, "PBEsol": -0.48}, "agreement_between_methods": "The three methods agree on the sign. They span 0.10 eV, or 19% of their mean size.", "parts_in_r²SCAN_eV": {"initial_state": -1.37, "screening": 0.87}, "alignment_and_images_included_in_r²SCAN_eV": -0.18, "reference_sites_in_r²SCAN": [{"neighbours": "4 In at 2.34 Å", "Bader_charge_e": -1.14}]}, {"line": "P 2p", "atom": "P7", "which": "the P whose bonds the defect changes most, or one of several such, which is on or near a site of its own, 2.3 Å from the nearest part of the defect", "neighbours_in_r²SCAN": "1 Si at 2.28 Å and 3 In at 2.58 to 2.62 Å", "Bader_charge_in_r²SCAN_e": -1.06, "against": "the line of P in the perfect crystal", "shift_eV": {"r²SCAN": 0.33, "HSE06": 0.32, "PBEsol": 0.28}, "agreement_between_methods": "The three methods agree on the sign. They span 0.05 eV, or 16% of their mean size.", "parts_in_r²SCAN_eV": {"initial_state": 0.25, "screening": 0.08}, "alignment_and_images_included_in_r²SCAN_eV": -0.05, "reference_sites_in_r²SCAN": [{"neighbours": "4 In at 2.56 Å", "Bader_charge_e": -0.82}]}], "structure_in_r²SCAN": {"shape": "One Si lies on a 4-fold site of In, with 1 O at 1.62 Å and 3 P at 2.28 to 2.37 Å. One O lies between the sites, with 1 Si at 1.62 Å and 1 In at 2.25 Å. A 4-fold site of P is empty, 2.56 Å from the Si and 1.14 Å from the O. Those two atoms are 1.62 Å apart. Of the host's other atoms, these have drawn together: In–In from 4.18 to 3.01 Å.", "largest_force_eV_per_Å": 0.03, "triplet_above_the_closed_shell_at_this_structure_and_k_point_eV": 1.57, "nearest_and_most_shifted_atoms": {"columns": "atom, x, y and z (Å from the defect's middle), Bader charge (e), and initial-state shift (eV; In 3d, O 1s, P 2p and Si 2p) from its own site in the perfect crystal, or for one of the defect's own atoms from its reference. The initial-state shifts of In are rough here, with the d shell frozen, which has moved them by up to 0.6 eV, or more than their size", "rows": ["Si1 0.788 0.799 -0.799 +2.30 -0.53", "O2 0.134 -0.246 0.247 -1.48 -1.37", "In3 -2.396 0.472 1.653 +0.66 +0.18", "In4 -2.396 -1.653 -0.472 +0.66 +0.18", "In5 0.627 -1.803 1.803 +1.00 +0.65", "P6 2.012 2.307 0.392 -1.06 +0.25", "P7 2.012 -0.392 -2.307 -1.06 +0.25", "P8 -0.674 2.118 -2.118 -1.02 +0.38", "P9 2.041 -0.500 3.467 -0.82 +0.02", "P10 2.041 -3.467 0.499 -0.82 +0.02", "P11 -1.035 2.159 3.280 -0.81 +0.07", "P12 -1.036 -3.281 -2.160 -0.81 +0.07", "In13 3.534 -1.984 -0.940 +0.82 +0.07", "In14 3.535 0.940 1.984 +0.82 +0.07", "P15 -0.884 -3.335 3.335 -0.82 +0.11", "In16 0.501 3.734 1.980 +0.82 +0.15", "In17 0.580 3.760 -3.760 +0.83 +0.24", "P18 -3.921 -0.560 3.490 -0.83 -0.23", "P19 -3.921 -3.491 0.560 -0.83 -0.23", "In20 -5.403 -2.078 2.078 +0.81 -0.21"]}, "references": {"O_P(+1)": "One O lies on a 4-fold site of P, with 4 In at 2.34 Å.", "Si_In(+1)": "One Si lies on a 4-fold site of In, with 4 P at 2.30 Å."}, "primitive_cell_Å": ["2.9534 -2.9534 0.0000", "-2.9534 0.0000 -2.9533", "2.9534 2.9534 0.0000"], "supercell_matrix": [[-3, -6, -3], [-3, 0, 3], [-3, 0, -3]], "nearest_image_Å": 17.7}, "run_times": ["r²SCAN relaxation in VASP, with core levels and a triplet's single point, 3 runs (216 atoms): 880 to 3,766 s each on 16 vCPUs (AMD EPYC).", "r²SCAN relaxation of the perfect cell in VASP, with core levels (216 atoms): 463 s on 16 vCPUs (Intel Xeon).", "r²SCAN single point in VASP, and its Bader charges in critic2, 4 runs (216 atoms): 436 to 832 s each on 16 vCPUs (AMD EPYC, Intel Xeon).", "r²SCAN single points without a core hole and with each, in VASP, from a semilocal warm-up, 4 runs (216 atoms): 1,057 to 2,580 s each on 16 vCPUs (AMD EPYC, Intel Xeon).", "HSE06 single point without a core hole, in VASP, from a semilocal warm-up, 4 runs (216 atoms): 1,694 to 3,829 s each on 16 vCPUs (AMD EPYC, Intel Xeon).", "HSE06 single point with a core hole, in VASP, from a semilocal warm-up, 6 runs (216 atoms): 2,059 to 3,414 s each on 16 vCPUs (AMD EPYC, Intel Xeon).", "PBEsol single points without a core hole and with each, in VASP, from a semilocal warm-up, 4 runs (216 atoms): 444 to 2,167 s each on 16 vCPUs (AMD EPYC).", "PBEsol single point without a core hole, in VASP, from a semilocal warm-up (216 atoms): 196 s on 16 vCPUs (Intel Xeon)."]}